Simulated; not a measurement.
{"material": "IrSn₂ on AlN(0001)", "family": "contacts to nitride semiconductors", "design": {"semiconductor": "AlN", "face": "(0001)", "contact": "IrSn2"}, "name": "IrSn₂ on AlN(0001)", "semiconductor": "AlN", "semiconductor_face": "(0001)", "contact": "IrSn2", "contact_structure": "relaxed from COD 9009019", "contact_space_group": "Fm-3m", "spin": "none, so any magnetic order is left out", "terminating_element": null, "segregated_element": null, "method": "Periodic cells of alternating semiconductor and contact, each with two interfaces and its own orientation of the contact, which takes the strain. The learned potential PET-MAD chose each cell's endings and arrangement. Our DFT code then relaxed all but the semiconductor's middle in r²SCAN (PAW, 480 eV). A barrier joins r²SCAN's Fermi level to the bulk's HSE06 band edges through the electrostatic potential in that middle, with spin–orbit coupling in the valence edge. It is the named face's, and the interface energy is the mean of that face's and the opposite one's. The interface energy is against the bulk semiconductor and the strained contact, whose strain energy is the learned potential's, at the chemical potentials given, which are in the middle of any range that is left free, and against the pure element for any added atoms. That with no reservoir has each cell at the potentials that favour it least, of those that the two crystals allow. A relaxation has settled once its forces are under 0.12 eV/Å and the next step promises under 0.03 eV, or once they are under 0.35 eV/Å and two steps have gained under 0.03 eV.", "check_against_measurements": {"summary": "This method failed its comparison with measurements on such contacts. Against published electron barriers of 13 contacts on GaN and AlN, it was 1.16 eV off (root mean square), though studies of n-type and p-type layers differ by more than that among themselves. Within one study, the difference between two contacts was 1.00 eV off, which is worse than the 0.42 eV of predicting none. AlGaN₂, BN, most compounds and interface energies are unchecked. That comparison came before the search was made to favour stoichiometric faces, and a rerun of most of its cases was still worse than predicting none. The calculated gaps of GaN and AlN are 3.15 and 5.61 eV, against a measured 3.43 (Liu et al., MRS Proceedings) and 6.02 (Physical Review B 82, 075208, 2010). So these values are this method's, and aren't known to be a real contact's.", "properties": {}}, "notes": ["on this polar face the barrier is rough, as the potential's slope in the semiconductor's middle is followed in a straight line to the face", "every interface is clean and at 0 K; the search lets the outer 3 to 4 Å of each crystal mix, which for a reactive metal can take up most or all of the contact, as that may be only 11 Å thick", "the search is short and can miss the lowest arrangement, and the barriers have no image lowering or band bending", "the k-mesh is shifted to leave out the zone's centre, so states at a band's very edge aren't sampled; a negative barrier means that the Fermi level lies in the band, and its size is rough", "VASP supplied the band edges' small steps from the k-mesh to the true extrema, and the spin–orbit shift", "in choosing the cells, any more or less N than a stoichiometric face has was priced at whichever end of the semiconductor's range of chemical potentials favours it least", "the search could add or remove outer atoms, so the element that meets the contact needn't be the one that usually ends this face"], "electron_barrier_eV": 2.53, "hole_barrier_eV": 3.08, "hse06_band_gap_eV": 5.61, "interface_energy_J_per_m2": 2.21, "interface_energy_with_no_reservoir_J_per_m2": 2.27, "values_are": "means over the cells", "cells_without_a_result": 0, "barrier_standard_error_eV": 0.19, "barrier_standard_error_is": "from the 0.27 eV by which such a contact's cells usually scatter", "chemical_potentials_against_the_elements_eV": {"Al": -1.63, "N": -1.63, "Ir": -0.57, "Sn": -0.29}, "cells": [{"contact_face": "(111)", "contact_strains_percent": [5.4, 5.4], "area_angstrom2": 58.5, "formula": "Al63Ir12N63Sn22", "electron_barrier_eV": 2.66, "hole_barrier_eV": 2.95, "interface_energy_J_per_m2": 2.09, "rough_electron_barrier_at_the_opposite_face_eV": 3.54, "k_mesh": [4, 4, 1], "largest_force_eV_per_angstrom": 0.021, "relaxation_settled": true, "thickest_mixed_layer_angstrom": 0.0, "contact_atoms": 34, "contact_atoms_over_3.6_angstrom_from_the_semiconductors": 19, "structure_from_the_learned_potential": {"lattice_angstrom": [[-1.553, 8.069, 0.0], [-6.212, -5.38, 0.0], [1.296, 5.44, 35.617]], "species": ["Sn", "Ir", "Ir", "Ir", "Sn", "Sn", "Sn", "Sn", "N", "N", "N", "N", "N", "N", "N", "Al", "Al", "Al", "Al", "Al", "Al", "Al", "N", "N", "N", "N", "N", "N", "N", "Al", "Al", "Al", "Al", "Al", "Al", "Al", "N", "N", "N", "N", "N", "N", "N", "Al", "Al", "Al", "Al", "Al", "Al", "Al", "N", "N", "N", "N", "N", "N", "N", "Al", "Al", "Al", "Al", "Al", "Al", "Al", "N", "N", "N", "N", "N", "N", "N", "Al", "Al", "Al", "Al", "Al", "Al", "Al", "N", "N", "N", "N", "N", "N", "N", "Al", "Al", "Al", "Al", "Al", "Al", "Al", "N", "N", "N", "N", "N", "N", "N", "Al", "Al", "Al", "Al", "Al", "Al", "Al", "N", "N", "N", "N", "N", "N", "N", "Al", "Al", "Al", "Al", "Al", "Al", "Al", "N", "N", "N", "N", "N", "N", "N", "Al", "Al", "Al", "Al", "Al", "Al", "Al", "Ir", "Ir", "Sn", "Sn", "Ir", "Sn", "Sn", "Sn", "Sn", "Sn", "Sn", "Ir", "Ir", "Ir", "Sn", "Sn", "Sn", "Sn", "Sn", "Sn", "Ir", "Ir", "Ir", "Sn", "Sn", "Sn"], "cartesian_positions_angstrom": [[-6.214, 1.787, -13.463], [-5.978, -0.679, -12.527], [-0.701, 0.128, -12.527], [-4.194, 3.218, -12.526], [-1.55, 2.684, -12.302], [-2.683, 5.531, -12.311], [-3.455, 0.284, -12.308], [-4.733, -3.145, -12.308], [-6.209, -0.048, -10.318], [-4.622, 2.712, -10.316], [-0.041, 0.016, -10.318], [-3.153, 0.021, -10.191], [-3.062, 5.404, -10.193], [-4.658, -2.748, -10.192], [-1.554, 2.687, -10.135], [-6.212, 1.79, -9.832], [-1.558, -0.86, -9.664], [-4.623, 4.463, -9.663], [-4.693, -0.925, -9.664], [-1.515, 4.489, -9.615], [-3.134, 1.818, -9.615], [-6.224, -3.629, -9.615], [-6.212, 1.791, -7.856], [-1.558, -0.888, -7.764], [-4.648, 4.481, -7.764], [-4.665, -0.908, -7.764], [-1.544, 4.489, -7.735], [-6.21, -3.6, -7.735], [-3.118, 1.796, -7.735], [-6.203, 0.015, -7.181], [-4.678, 2.688, -7.181], [-7.755, 2.672, -7.181], [-4.654, -2.697, -7.169], [-3.113, -0.003, -7.17], [-3.104, 5.386, -7.169], [-1.553, 2.688, -7.159], [-4.658, -2.691, -5.27], [-6.208, 0.007, -5.277], [-3.107, -0.002, -5.27], [-4.669, 2.688, -5.277], [0.005, -0.009, -5.277], [-1.553, 2.689, -5.263], [-3.107, 5.38, -5.27], [-6.211, -3.591, -4.684], [-1.551, 4.485, -4.684], [-4.66, -0.898, -4.682], [-6.212, 1.792, -4.674], [-1.553, -0.898, -4.682], [-3.11, 1.793, -4.684], [-4.659, 4.481, -4.682], [-6.212, -3.586, -2.781], [-1.553, 4.483, -2.781], [-4.659, -0.897, -2.781], [-6.212, 1.793, -2.781], [-1.553, -0.897, -2.781], [-3.106, 1.793, -2.781], [-4.659, 4.483, -2.781], [-4.659, -2.69, -2.193], [-6.212, 0.0, -2.193], [-3.106, 0.0, -2.193], [-4.659, 2.69, -2.193], [0.0, 0.0, -2.193], [-1.553, 2.69, -2.193], [-3.106, 5.38, -2.193], [-4.659, -2.69, -0.294], [-6.212, 0.0, -0.294], [-3.106, 0.0, -0.294], [-4.659, 2.69, -0.294], [0.0, 0.0, -0.294], [-1.553, 2.69, -0.294], [-3.106, 5.38, -0.294], [-6.212, -3.586, 0.294], [-1.553, 4.483, 0.294], [-4.659, -0.897, 0.294], [-6.212, 1.793, 0.294], [-1.553, -0.897, 0.294], [-3.106, 1.793, 0.294], [-4.659, 4.483, 0.294], [-6.212, -3.586, 2.193], [-1.553, 4.483, 2.193], [-4.659, -0.897, 2.193], [-6.212, 1.793, 2.193], [-1.553, -0.897, 2.193], [-3.106, 1.793, 2.193], [-4.659, 4.483, 2.193], [-4.659, -2.69, 2.781], [-6.212, 0.0, 2.781], [-3.106, 0.0, 2.781], [-4.659, 2.69, 2.781], [0.0, 0.0, 2.781], [-1.553, 2.69, 2.781], [-3.106, 5.38, 2.781], [-4.655, -2.704, 4.688], [-6.214, -0.0, 4.704], [-3.103, 0.002, 4.692], [-4.647, 2.699, 4.687], [-0.002, 0.001, 4.692], [-1.555, 2.689, 4.684], [-3.12, 5.382, 4.682], [-6.216, -3.582, 5.265], [-1.579, 4.481, 5.25], [-4.65, -0.914, 5.245], [-6.198, 1.812, 5.248], [-1.553, -0.904, 5.268], [-3.104, 1.796, 5.271], [-4.656, 4.484, 5.293], [-4.65, -0.93, 7.15], [-6.181, 1.822, 7.155], [-1.596, 4.489, 7.152], [-6.224, -3.577, 7.18], [-1.55, -0.906, 7.185], [-3.1, 1.796, 7.191], [-4.653, 4.485, 7.231], [-6.222, -0.004, 7.582], [-7.756, 2.69, 7.708], [-3.112, -0.008, 7.716], [-1.557, 2.713, 7.757], [-4.67, -2.713, 7.781], [-4.629, 2.697, 7.799], [-3.112, 5.393, 7.825], [-6.233, -0.013, 9.438], [-7.722, 2.662, 9.614], [-3.154, -0.024, 9.631], [-1.554, 2.757, 9.696], [-4.719, -2.723, 9.736], [-4.6, 2.671, 9.78], [-3.106, 5.431, 9.82], [-4.768, -0.89, 10.111], [-6.174, 1.696, 10.113], [-6.3, -3.65, 10.293], [-1.481, 4.568, 10.286], [-1.551, -0.782, 10.306], [-3.009, 1.739, 10.32], [-4.687, 4.501, 10.442], [-6.217, 0.04, 12.408], [-1.493, 0.815, 12.514], [-6.671, 2.667, 12.697], [-3.641, -0.724, 12.708], [-4.967, 4.671, 13.0], [-6.084, -2.511, 13.307], [-2.508, 5.824, 13.386], [-3.485, 2.431, 13.447], [-5.855, 0.151, 15.204], [-1.262, 0.806, 15.314], [-4.404, 4.582, 15.647], [-2.233, 6.246, 16.122], [-3.765, 1.933, 16.124], [-5.426, -2.652, 16.042], [-3.384, -0.768, 16.884], [-6.46, 2.698, 16.906], [-1.681, 3.617, 16.861], [-2.376, 6.312, 18.848], [-3.82, 1.828, 18.86], [-5.382, -2.598, 18.816], [-3.356, -0.83, 19.536], [-6.459, 2.751, 19.524], [-1.758, 3.633, 19.497], [-6.03, 0.13, 20.476], [-1.166, 0.989, 20.485], [-4.389, 4.42, 20.488]]}, "structure_relaxed_in_r2scan": {"lattice_angstrom": [[-1.553, 8.069, 0.0], [-6.212, -5.38, 0.0], [1.258, 5.526, 35.565]], "species": ["Sn", "Ir", "Ir", "Ir", "Sn", "Sn", "Sn", "Sn", "N", "N", "N", "N", "N", "N", "N", "Al", "Al", "Al", "Al", "Al", "Al", "Al", "N", "N", "N", "N", "N", "N", "N", "Al", "Al", "Al", "Al", "Al", "Al", "Al", "N", "N", "N", "N", "N", "N", "N", "Al", "Al", "Al", "Al", "Al", "Al", "Al", "N", "N", "N", "N", "N", "N", "N", "Al", "Al", "Al", "Al", "Al", "Al", "Al", "N", "N", "N", "N", "N", "N", "N", "Al", "Al", "Al", "Al", "Al", "Al", "Al", "N", "N", "N", "N", "N", "N", "N", "Al", "Al", "Al", "Al", "Al", "Al", "Al", "N", "N", "N", "N", "N", "N", "N", "Al", "Al", "Al", "Al", "Al", "Al", "Al", "N", "N", "N", "N", "N", "N", "N", "Al", "Al", "Al", "Al", "Al", "Al", "Al", "N", "N", "N", "N", "N", "N", "N", "Al", "Al", "Al", "Al", "Al", "Al", "Al", "Ir", "Ir", "Sn", "Sn", "Ir", "Sn", "Sn", "Sn", "Sn", "Sn", "Sn", "Ir", "Ir", "Ir", "Sn", "Sn", "Sn", "Sn", "Sn", "Sn", "Ir", "Ir", "Ir", "Sn", "Sn", "Sn"], "cartesian_positions_angstrom": [[-6.192, 1.794, -13.459], [-5.99, -0.668, -12.492], [-0.649, 0.149, -12.514], [-4.172, 3.207, -12.498], [-1.554, 2.68, -12.287], [-2.711, 5.545, -12.313], [-3.42, 0.259, -12.296], [-4.732, -3.154, -12.306], [-6.206, -0.038, -10.294], [-4.624, 2.718, -10.29], [-0.04, 0.02, -10.282], [-3.153, 0.026, -10.172], [-3.06, 5.413, -10.186], [-4.659, -2.743, -10.184], [-1.553, 2.691, -10.118], [-6.212, 1.797, -9.811], [-1.554, -0.854, -9.66], [-4.623, 4.469, -9.667], [-4.692, -0.918, -9.666], [-1.515, 4.496, -9.616], [-3.135, 1.824, -9.61], [-6.223, -3.623, -9.609], [-6.211, 1.793, -7.833], [-1.56, -0.888, -7.753], [-4.647, 4.486, -7.758], [-4.664, -0.907, -7.757], [-1.544, 4.49, -7.726], [-6.211, -3.596, -7.721], [-3.116, 1.799, -7.722], [-6.202, 0.015, -7.18], [-4.676, 2.692, -7.18], [-7.756, 2.675, -7.18], [-4.653, -2.695, -7.168], [-3.114, -0.001, -7.169], [-3.104, 5.387, -7.168], [-1.553, 2.691, -7.157], [-4.657, -2.69, -5.265], [-6.207, 0.007, -5.273], [-3.107, -0.001, -5.266], [-4.668, 2.691, -5.273], [0.004, -0.008, -5.272], [-1.553, 2.69, -5.257], [-3.106, 5.381, -5.265], [-6.21, -3.59, -4.687], [-1.55, 4.486, -4.686], [-4.659, -0.896, -4.684], [-6.212, 1.793, -4.678], [-1.553, -0.896, -4.684], [-3.11, 1.794, -4.687], [-4.659, 4.483, -4.683], [-6.212, -3.586, -2.781], [-1.553, 4.483, -2.781], [-4.659, -0.897, -2.781], [-6.212, 1.793, -2.781], [-1.553, -0.897, -2.781], [-3.106, 1.793, -2.781], [-4.659, 4.483, -2.781], [-4.659, -2.69, -2.193], [-6.212, 0.0, -2.193], [-3.106, 0.0, -2.193], [-4.659, 2.69, -2.193], [0.0, 0.0, -2.193], [-1.553, 2.69, -2.193], [-3.106, 5.38, -2.193], [-4.659, -2.69, -0.294], [-6.212, 0.0, -0.294], [-3.106, 0.0, -0.294], [-4.659, 2.69, -0.294], [0.0, 0.0, -0.294], [-1.553, 2.69, -0.294], [-3.106, 5.38, -0.294], [-6.212, -3.586, 0.294], [-1.553, 4.483, 0.294], [-4.659, -0.897, 0.294], [-6.212, 1.793, 0.294], [-1.553, -0.897, 0.294], [-3.106, 1.793, 0.294], [-4.659, 4.483, 0.294], [-6.212, -3.586, 2.193], [-1.553, 4.483, 2.193], [-4.659, -0.897, 2.193], [-6.212, 1.793, 2.193], [-1.553, -0.897, 2.193], [-3.106, 1.793, 2.193], [-4.659, 4.483, 2.193], [-4.659, -2.69, 2.781], [-6.212, 0.0, 2.781], [-3.106, 0.0, 2.781], [-4.659, 2.69, 2.781], [0.0, 0.0, 2.781], [-1.553, 2.69, 2.781], [-3.106, 5.38, 2.781], [-4.657, -2.706, 4.682], [-6.216, -0.002, 4.695], [-3.106, -0.0, 4.686], [-4.65, 2.697, 4.682], [-0.003, -0.001, 4.688], [-1.556, 2.688, 4.68], [-3.121, 5.379, 4.677], [-6.217, -3.583, 5.272], [-1.58, 4.48, 5.257], [-4.653, -0.917, 5.25], [-6.2, 1.808, 5.253], [-1.555, -0.908, 5.271], [-3.106, 1.795, 5.275], [-4.658, 4.481, 5.3], [-4.654, -0.937, 7.141], [-6.184, 1.817, 7.148], [-1.599, 4.485, 7.149], [-6.228, -3.58, 7.179], [-1.555, -0.913, 7.175], [-3.103, 1.792, 7.184], [-4.657, 4.48, 7.228], [-6.223, -0.01, 7.605], [-7.762, 2.683, 7.716], [-3.118, -0.014, 7.725], [-1.561, 2.711, 7.775], [-4.673, -2.717, 7.803], [-4.634, 2.69, 7.816], [-3.114, 5.387, 7.848], [-6.228, -0.017, 9.438], [-7.736, 2.657, 9.597], [-3.158, -0.027, 9.613], [-1.564, 2.752, 9.697], [-4.716, -2.735, 9.743], [-4.609, 2.669, 9.774], [-3.114, 5.418, 9.817], [-4.764, -0.894, 10.141], [-6.194, 1.695, 10.121], [-6.311, -3.662, 10.296], [-1.474, 4.565, 10.316], [-1.561, -0.786, 10.319], [-3.022, 1.728, 10.312], [-4.683, 4.489, 10.461], [-6.291, -0.016, 12.443], [-1.514, 0.718, 12.543], [-6.662, 2.636, 12.687], [-3.705, -0.751, 12.768], [-5.001, 4.654, 13.056], [-6.106, -2.562, 13.332], [-2.55, 5.887, 13.379], [-3.453, 2.418, 13.464], [-5.804, 0.174, 15.17], [-1.213, 0.836, 15.334], [-4.296, 4.64, 15.667], [-2.12, 6.277, 16.088], [-3.701, 2.01, 16.118], [-5.324, -2.605, 16.017], [-3.375, -0.703, 16.902], [-6.372, 2.74, 16.908], [-1.59, 3.648, 16.882], [-2.306, 6.365, 18.8], [-3.773, 1.898, 18.863], [-5.335, -2.564, 18.805], [-3.255, -0.809, 19.528], [-6.41, 2.808, 19.5], [-1.681, 3.67, 19.504], [-5.976, 0.199, 20.426], [-1.133, 1.002, 20.43], [-4.365, 4.505, 20.448]]}}, {"contact_face": "(111)", "contact_strains_percent": [3.5, 3.5], "area_angstrom2": 75.2, "formula": "Al81Ir17N81Sn35", "electron_barrier_eV": 2.39, "hole_barrier_eV": 3.22, "interface_energy_J_per_m2": 2.34, "rough_electron_barrier_at_the_opposite_face_eV": 2.86, "k_mesh": [4, 4, 1], "largest_force_eV_per_angstrom": 0.085, "relaxation_settled": true, "thickest_mixed_layer_angstrom": 0.0, "contact_atoms": 52, "contact_atoms_over_3.6_angstrom_from_the_semiconductors": 36, "structure_from_the_learned_potential": {"lattice_angstrom": [[9.318, 0.0, 0.0], [-4.659, 8.069, 0.0], [2.233, -1.286, 38.255]], "species": ["Ir", "Ir", "Ir", "Ir", "Sn", "Sn", "Sn", "Ir", "Sn", "Sn", "Sn", "Sn", "N", "N", "N", "N", "N", "N", "N", "N", "N", "Al", "Al", "Al", "Al", "Al", "Al", "Al", "Al", "Al", "N", "N", "N", "N", "N", "N", "N", "N", "N", "Al", "Al", "Al", "Al", "Al", "Al", "Al", "Al", "Al", "N", "N", "N", "N", "N", "N", "N", "N", "N", "Al", "Al", "Al", "Al", "Al", "Al", "Al", "Al", "Al", "N", "N", "N", "N", "N", "N", "N", "N", "N", "Al", "Al", "Al", "Al", "Al", "Al", "Al", "Al", "Al", "N", "N", "N", "N", "N", "N", "N", "N", "N", "Al", "Al", "Al", "Al", "Al", "Al", "Al", "Al", "Al", "N", "N", "N", "N", "N", "N", "N", "N", "N", "Al", "Al", "Al", "Al", "Al", "Al", "Al", "Al", "Al", "N", "N", "N", "N", "N", "N", "N", "N", "N", "Al", "Al", "Al", "Al", "Al", "Al", "Al", "Al", "Al", "N", "N", "N", "N", "N", "N", "N", "N", "N", "Al", "Al", "Al", "Al", "Al", "Al", "Al", "Al", "Al", "N", "N", "N", "N", "N", "N", "N", "N", "N", "Al", "Al", "Al", "Al", "Al", "Al", "Al", "Al", "Al", "Ir", "Sn", "Sn", "Sn", "Sn", "Ir", "Ir", "Ir", "Sn", "Sn", "Sn", "Sn", "Sn", "Sn", "Sn", "Sn", "Ir", "Ir", "Ir", "Ir", "Sn", "Sn", "Sn", "Sn", "Sn", "Sn", "Sn", "Sn", "Ir", "Ir", "Ir", "Ir", "Sn", "Sn", "Sn", "Sn", "Sn", "Sn", "Sn", "Sn"], "cartesian_positions_angstrom": [[0.229, 3.452, -14.504], [-2.398, 7.287, -14.402], [4.911, 3.809, -14.398], [2.665, 7.431, -14.176], [2.746, 5.121, -12.754], [0.042, 0.441, -12.754], [-2.881, 5.247, -12.67], [1.724, 2.586, -12.42], [5.9, 0.169, -12.31], [4.473, 2.635, -12.21], [3.052, 0.175, -12.206], [-0.534, 3.891, -12.0], [3.082, 5.379, -10.394], [9.302, 0.016, -10.393], [6.184, 5.392, -10.31], [-0.037, 5.287, -10.26], [-1.494, 2.762, -10.259], [1.604, 2.658, -10.221], [6.19, 0.009, -10.229], [4.679, 2.707, -10.131], [-1.562, 8.038, -10.127], [3.124, 7.158, -9.77], [1.571, 4.465, -9.698], [4.629, 4.538, -9.691], [0.022, 1.781, -9.697], [-3.174, 7.165, -9.69], [-0.002, 7.089, -9.656], [6.279, 1.831, -9.656], [3.108, 1.788, -9.572], [-1.618, 4.517, -9.558], [3.11, 7.169, -7.841], [1.56, 4.479, -7.791], [4.65, 4.5, -7.79], [-3.127, 7.169, -7.789], [0.005, 1.787, -7.79], [0.005, 7.149, -7.774], [6.234, 1.798, -7.774], [3.117, 1.786, -7.717], [-1.577, 4.496, -7.708], [1.562, 8.062, -7.194], [3.099, 5.389, -7.183], [9.305, -0.0, -7.183], [-1.557, 8.049, -7.17], [4.673, 2.701, -7.17], [1.552, 2.689, -7.164], [0.01, 5.368, -7.156], [-1.54, 2.685, -7.157], [6.185, 5.394, -7.143], [-0.005, -0.002, -5.286], [-1.549, 2.687, -5.27], [-3.114, 5.383, -5.262], [3.104, -0.01, -5.277], [1.551, 2.69, -5.272], [0.004, 5.375, -5.27], [6.214, -0.003, -5.292], [4.665, 2.694, -5.277], [3.104, 5.383, -5.286], [3.104, 7.173, -4.677], [6.214, 1.79, -4.679], [4.654, 4.484, -4.672], [-3.11, 7.175, -4.672], [0.001, 1.791, -4.674], [-1.554, 4.483, -4.676], [0.002, 7.17, -4.679], [3.108, 1.79, -4.684], [1.554, 4.482, -4.674], [3.106, 7.173, -2.781], [6.212, 1.793, -2.781], [4.659, 4.483, -2.781], [-3.106, 7.173, -2.781], [0.0, 1.793, -2.781], [-1.553, 4.483, -2.781], [0.0, 7.173, -2.781], [3.106, 1.793, -2.781], [1.553, 4.483, -2.781], [0.0, 0.0, -2.193], [-1.553, 2.69, -2.193], [-3.106, 5.38, -2.193], [3.106, 0.0, -2.193], [1.553, 2.69, -2.193], [0.0, 5.38, -2.193], [6.212, 0.0, -2.193], [4.659, 2.69, -2.193], [3.106, 5.38, -2.193], [0.0, 0.0, -0.294], [-1.553, 2.69, -0.294], [-3.106, 5.38, -0.294], [3.106, 0.0, -0.294], [1.553, 2.69, -0.294], [0.0, 5.38, -0.294], [6.212, 0.0, -0.294], [4.659, 2.69, -0.294], [3.106, 5.38, -0.294], [3.106, 7.173, 0.294], [6.212, 1.793, 0.294], [4.659, 4.483, 0.294], [-3.106, 7.173, 0.294], [0.0, 1.793, 0.294], [-1.553, 4.483, 0.294], [0.0, 7.173, 0.294], [3.106, 1.793, 0.294], [1.553, 4.483, 0.294], [3.106, 7.173, 2.193], [6.212, 1.793, 2.193], [4.659, 4.483, 2.193], [-3.106, 7.173, 2.193], [0.0, 1.793, 2.193], [-1.553, 4.483, 2.193], [0.0, 7.173, 2.193], [3.106, 1.793, 2.193], [1.553, 4.483, 2.193], [0.0, 0.0, 2.781], [-1.553, 2.69, 2.781], [-3.106, 5.38, 2.781], [3.106, 0.0, 2.781], [1.553, 2.69, 2.781], [0.0, 5.38, 2.781], [6.212, 0.0, 2.781], [4.659, 2.69, 2.781], [3.106, 5.38, 2.781], [0.0, -0.001, 4.689], [-1.563, 2.684, 4.701], [-3.107, 5.38, 4.689], [3.115, 0.005, 4.683], [1.563, 2.684, 4.701], [0.0, 5.391, 4.701], [6.203, 0.005, 4.682], [4.659, 2.68, 4.682], [3.107, 5.38, 4.689], [3.09, 7.182, 5.248], [6.193, 1.783, 5.288], [4.659, 4.465, 5.248], [-3.09, 7.182, 5.247], [-0.0, 1.793, 5.249], [-1.553, 4.484, 5.249], [0.0, 7.195, 5.288], [3.125, 1.783, 5.288], [1.553, 4.484, 5.249], [-3.08, 7.189, 7.149], [3.081, 7.188, 7.149], [4.66, 4.455, 7.15], [1.551, 4.483, 7.168], [-1.551, 4.483, 7.166], [0.001, 1.796, 7.168], [6.181, 1.777, 7.219], [0.001, 7.21, 7.22], [3.138, 1.776, 7.219], [4.659, 8.047, 7.662], [6.192, 5.393, 7.664], [3.126, 5.392, 7.664], [-0.0, 5.412, 7.683], [7.738, 2.676, 7.684], [1.581, 2.676, 7.683], [1.56, 8.068, 7.858], [4.659, 2.698, 7.859], [-1.558, 8.068, 7.859], [4.659, 8.051, 9.546], [6.195, 5.391, 9.547], [3.122, 5.39, 9.548], [-0.0, 5.398, 9.604], [7.75, 2.683, 9.603], [1.57, 2.681, 9.603], [1.599, 8.044, 9.856], [4.661, 2.745, 9.858], [-1.599, 8.044, 9.857], [-0.0, 1.78, 9.955], [1.564, 4.491, 9.958], [-1.566, 4.492, 9.961], [4.659, 4.617, 10.31], [-3.22, 7.109, 10.312], [3.22, 7.109, 10.311], [6.266, 1.825, 10.46], [-0.0, 7.112, 10.458], [3.053, 1.826, 10.462], [4.659, 6.276, 12.575], [0.005, 0.995, 12.56], [-2.244, 4.88, 12.562], [2.248, 4.874, 12.562], [4.662, 0.893, 12.797], [0.006, 6.343, 13.207], [6.931, 2.2, 13.208], [2.396, 2.201, 13.207], [2.45, 7.552, 14.053], [-2.44, 7.551, 14.057], [4.664, 3.714, 14.057], [0.002, 3.586, 14.199], [4.654, 6.282, 15.987], [6.96, 2.212, 15.954], [0.015, 6.321, 15.954], [2.362, 2.227, 15.957], [2.359, 7.609, 16.796], [4.657, 3.617, 16.786], [-2.353, 7.616, 16.786], [0.02, 3.58, 16.862], [-2.296, 4.916, 17.561], [0.005, 0.924, 17.666], [2.312, 4.919, 17.666], [4.653, 0.904, 17.692], [2.341, 7.619, 19.525], [4.661, 3.616, 19.52], [-2.351, 7.614, 19.52], [0.015, 3.583, 19.556], [4.674, 0.894, 20.419], [2.346, 4.954, 20.402], [-0.006, 0.879, 20.402], [-2.33, 4.94, 20.234], [4.615, 6.306, 21.316], [7.01, 2.238, 21.193], [0.017, 6.266, 21.191], [2.336, 2.241, 21.153], [4.792, 0.822, 23.192], [2.305, 4.847, 23.207], [0.061, 0.961, 23.207], [-2.376, 4.958, 22.886]]}, "structure_relaxed_in_r2scan": {"lattice_angstrom": [[9.318, 0.0, 0.0], [-4.659, 8.069, 0.0], [2.151, -1.24, 38.214]], "species": ["Ir", "Ir", "Ir", "Ir", "Sn", "Sn", "Sn", "Ir", "Sn", "Sn", "Sn", "Sn", "N", "N", "N", "N", "N", "N", "N", "N", "N", "Al", "Al", "Al", "Al", "Al", "Al", "Al", "Al", "Al", "N", "N", "N", "N", "N", "N", "N", "N", "N", "Al", "Al", "Al", "Al", "Al", "Al", "Al", "Al", "Al", "N", "N", "N", "N", "N", "N", "N", "N", "N", "Al", "Al", "Al", "Al", "Al", "Al", "Al", "Al", "Al", "N", "N", "N", "N", "N", "N", "N", "N", "N", "Al", "Al", "Al", "Al", "Al", "Al", "Al", "Al", "Al", "N", "N", "N", "N", "N", "N", "N", "N", "N", "Al", "Al", "Al", "Al", "Al", "Al", "Al", "Al", "Al", "N", "N", "N", "N", "N", "N", "N", "N", "N", "Al", "Al", "Al", "Al", "Al", "Al", "Al", "Al", "Al", "N", "N", "N", "N", "N", "N", "N", "N", "N", "Al", "Al", "Al", "Al", "Al", "Al", "Al", "Al", "Al", "N", "N", "N", "N", "N", "N", "N", "N", "N", "Al", "Al", "Al", "Al", "Al", "Al", "Al", "Al", "Al", "N", "N", "N", "N", "N", "N", "N", "N", "N", "Al", "Al", "Al", "Al", "Al", "Al", "Al", "Al", "Al", "Ir", "Sn", "Sn", "Sn", "Sn", "Ir", "Ir", "Ir", "Sn", "Sn", "Sn", "Sn", "Sn", "Sn", "Sn", "Sn", "Ir", "Ir", "Ir", "Ir", "Sn", "Sn", "Sn", "Sn", "Sn", "Sn", "Sn", "Sn", "Ir", "Ir", "Ir", "Ir", "Sn", "Sn", "Sn", "Sn", "Sn", "Sn", "Sn", "Sn"], "cartesian_positions_angstrom": [[0.202, 3.467, -14.485], [-2.435, 7.248, -14.362], [4.929, 3.864, -14.361], [2.674, 7.422, -14.191], [2.763, 5.102, -12.82], [0.069, 0.438, -12.825], [-2.871, 5.244, -12.633], [1.741, 2.581, -12.415], [5.908, 0.173, -12.325], [4.501, 2.637, -12.219], [3.071, 0.162, -12.218], [-0.519, 3.886, -11.984], [3.086, 5.383, -10.351], [9.305, 0.016, -10.35], [6.187, 5.395, -10.287], [-0.032, 5.293, -10.231], [-1.494, 2.761, -10.231], [1.593, 2.667, -10.189], [6.19, 0.013, -10.214], [4.669, 2.714, -10.12], [-1.568, 8.048, -10.12], [3.124, 7.163, -9.768], [1.578, 4.473, -9.694], [4.628, 4.544, -9.685], [0.022, 1.777, -9.694], [-3.174, 7.17, -9.685], [-0.003, 7.098, -9.665], [6.275, 1.834, -9.665], [3.102, 1.796, -9.578], [-1.617, 4.519, -9.559], [3.108, 7.171, -7.815], [1.561, 4.48, -7.766], [4.652, 4.498, -7.769], [-3.122, 7.171, -7.769], [0.006, 1.787, -7.767], [0.002, 7.153, -7.766], [6.23, 1.801, -7.767], [3.116, 1.787, -7.708], [-1.578, 4.497, -7.698], [1.559, 8.065, -7.201], [3.101, 5.39, -7.183], [9.306, -0.002, -7.183], [-1.556, 8.052, -7.172], [4.672, 2.7, -7.173], [1.553, 2.69, -7.166], [0.01, 5.371, -7.162], [-1.541, 2.685, -7.162], [6.185, 5.395, -7.144], [-0.006, 0.0, -5.276], [-1.55, 2.688, -5.264], [-3.114, 5.384, -5.254], [3.104, -0.009, -5.269], [1.552, 2.69, -5.265], [0.004, 5.378, -5.264], [6.214, -0.002, -5.289], [4.666, 2.696, -5.269], [3.103, 5.385, -5.277], [3.104, 7.174, -4.682], [6.214, 1.79, -4.685], [4.653, 4.486, -4.678], [-3.112, 7.176, -4.678], [0.001, 1.792, -4.68], [-1.554, 4.484, -4.683], [0.004, 7.172, -4.685], [3.11, 1.791, -4.69], [1.555, 4.483, -4.68], [3.106, 7.173, -2.781], [6.212, 1.793, -2.781], [4.659, 4.483, -2.781], [-3.106, 7.173, -2.781], [0.0, 1.793, -2.781], [-1.553, 4.483, -2.781], [0.0, 7.173, -2.781], [3.106, 1.793, -2.781], [1.553, 4.483, -2.781], [0.0, 0.0, -2.193], [-1.553, 2.69, -2.193], [-3.106, 5.38, -2.193], [3.106, 0.0, -2.193], [1.553, 2.69, -2.193], [0.0, 5.38, -2.193], [6.212, 0.0, -2.193], [4.659, 2.69, -2.193], [3.106, 5.38, -2.193], [0.0, 0.0, -0.294], [-1.553, 2.69, -0.294], [-3.106, 5.38, -0.294], [3.106, 0.0, -0.294], [1.553, 2.69, -0.294], [0.0, 5.38, -0.294], [6.212, 0.0, -0.294], [4.659, 2.69, -0.294], [3.106, 5.38, -0.294], [3.106, 7.173, 0.294], [6.212, 1.793, 0.294], [4.659, 4.483, 0.294], [-3.106, 7.173, 0.294], [0.0, 1.793, 0.294], [-1.553, 4.483, 0.294], [0.0, 7.173, 0.294], [3.106, 1.793, 0.294], [1.553, 4.483, 0.294], [3.106, 7.173, 2.193], [6.212, 1.793, 2.193], [4.659, 4.483, 2.193], [-3.106, 7.173, 2.193], [0.0, 1.793, 2.193], [-1.553, 4.483, 2.193], [0.0, 7.173, 2.193], [3.106, 1.793, 2.193], [1.553, 4.483, 2.193], [0.0, 0.0, 2.781], [-1.553, 2.69, 2.781], [-3.106, 5.38, 2.781], [3.106, 0.0, 2.781], [1.553, 2.69, 2.781], [0.0, 5.38, 2.781], [6.212, 0.0, 2.781], [4.659, 2.69, 2.781], [3.106, 5.38, 2.781], [0.0, -0.0, 4.68], [-1.564, 2.684, 4.691], [-3.107, 5.38, 4.68], [3.116, 0.007, 4.679], [1.563, 2.684, 4.691], [0.0, 5.392, 4.691], [6.201, 0.006, 4.679], [4.658, 2.678, 4.679], [3.106, 5.38, 4.68], [3.09, 7.182, 5.249], [6.195, 1.784, 5.298], [4.658, 4.465, 5.25], [-3.09, 7.182, 5.25], [0.0, 1.795, 5.254], [-1.552, 4.483, 5.253], [-0.001, 7.192, 5.298], [3.122, 1.784, 5.3], [1.552, 4.482, 5.254], [-3.084, 7.186, 7.136], [3.083, 7.185, 7.135], [4.659, 4.457, 7.136], [1.548, 4.48, 7.153], [-1.548, 4.48, 7.151], [0.001, 1.799, 7.153], [6.187, 1.779, 7.221], [0.0, 7.201, 7.221], [3.13, 1.778, 7.223], [4.658, 8.052, 7.677], [6.197, 5.389, 7.676], [3.121, 5.388, 7.677], [-0.001, 5.4, 7.717], [7.747, 2.68, 7.717], [1.571, 2.679, 7.724], [1.565, 8.063, 7.867], [4.658, 2.704, 7.871], [-1.565, 8.062, 7.871], [4.66, 8.057, 9.529], [6.203, 5.384, 9.529], [3.117, 5.386, 9.528], [-0.002, 5.388, 9.618], [7.756, 2.688, 9.618], [1.561, 2.685, 9.625], [1.6, 8.041, 9.843], [4.662, 2.742, 9.845], [-1.598, 8.042, 9.845], [-0.002, 1.768, 10.049], [1.574, 4.497, 10.049], [-1.574, 4.496, 10.04], [4.659, 4.634, 10.325], [-3.237, 7.096, 10.325], [3.24, 7.096, 10.326], [6.261, 1.818, 10.443], [0.001, 7.118, 10.442], [3.061, 1.82, 10.463], [4.663, 6.274, 12.56], [-0.009, 0.998, 12.593], [-2.262, 4.892, 12.611], [2.238, 4.888, 12.593], [4.674, 0.887, 12.808], [-0.003, 6.334, 13.274], [6.936, 2.214, 13.274], [2.413, 2.193, 13.254], [2.447, 7.553, 14.096], [-2.447, 7.568, 14.078], [4.646, 3.714, 14.078], [-0.005, 3.589, 14.22], [4.627, 6.294, 15.999], [6.938, 2.228, 16.006], [-0.014, 6.326, 16.006], [2.327, 2.243, 15.991], [2.333, 7.619, 16.818], [4.605, 3.638, 16.785], [-2.402, 7.642, 16.784], [-0.007, 3.59, 16.848], [-2.337, 4.936, 17.564], [-0.037, 0.959, 17.659], [2.257, 4.932, 17.659], [4.601, 0.93, 17.7], [2.248, 7.668, 19.544], [4.59, 3.644, 19.525], [-2.414, 7.653, 19.524], [-0.076, 3.63, 19.549], [4.621, 0.918, 20.424], [2.262, 5.002, 20.391], [-0.096, 0.919, 20.391], [-2.422, 4.985, 20.227], [4.547, 6.34, 21.284], [6.925, 2.272, 21.196], [-0.058, 6.316, 21.194], [2.282, 2.269, 21.126], [4.689, 0.88, 23.165], [2.22, 4.89, 23.158], [-0.02, 1.011, 23.158], [-2.482, 5.02, 22.846]]}}], "notes_on_the_results": {"notes": ["the search could add or remove atoms at the chemical potentials given, as if from a reservoir, and the interface energy includes what that gained; had the two crystals been their only source, with pure elements left over, the same cells would give 2.27 J/m², or less if those elements reacted in turn"]}, "run_times": ["structure search with the learned potential PET-MAD, 2 runs (160 to 214 atoms): 672 to 898 s each on 16 vCPUs (AMD EPYC).", "r²SCAN relaxation in our DFT code, 2 runs (160 to 214 atoms): 330 to 389 s each on 16 vCPUs (AMD EPYC, Intel Xeon).", "r²SCAN single point in our DFT code (160 atoms): 518 s on 16 vCPUs (AMD EPYC).", "r²SCAN single point in our DFT code (214 atoms): 249 s on 16 vCPUs (AMD EPYC)."]}